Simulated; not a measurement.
{"material": "amorphous Si₈₅Al₁₅ oxide", "family": "silicate glasses and oxynitrides", "design": {"base": "Si", "second": "Al", "second_percent": 15, "third": null, "third_percent": 0, "fourth": null, "fourth_percent": 0, "nitrogen": 0}, "nominal_atomic_percent": {"Al": 5.13, "O": 65.81, "Si": 29.06}, "method": "The learned potential PET-MAD-S 1.6 cooled 6 melts of about 100 atoms (starting temperature 4300 to 4500 K) at 94 to 99 K/ps, with its pressure corrected to DFT's, to 45% of their starting temperature, and then to 300 K in a few ps. r²SCAN+rVV10 then relaxed each glass's atoms and volume at 0 K. Springs kept the hot anions from pairing. So fast a quench leaves more disorder than a real glass has, and the composition may really crystallise or unmix. VASP then calculated the cells in r²SCAN+rVV10 at one k-point, without spin. A cell counts as relaxed if no force is over 0.15 eV/Å. A learned potential proposes how the ions follow a strain or a field, and directions in which it slides are pinned. That can leave one cell's modulus a fifth too high. The moduli are Voigt's averages, an upper bound. Neighbours are counted within 1.32 times the cation's usual distance to its three nearest anions, and their means are over the cations. The mean bond length averages each kind of bond's median. The formation energy is from the elements' crystals and molecules, whose runs had their own cutoff and k-meshes, with no correction. The electrons' responses are plain r²SCAN's. The spectrum is of independent electrons on a finer mesh, with the empty bands raised by HSE06's shift. Tauc's line is fitted where α is 30,000 to 200,000 per cm, and no gap is given where it ends well below the cells' lowest transitions. The index is at 633 nm, from ε∞ in a finite field, with that spectrum's dispersion.", "check_against_measurements": {"summary": "Against measurements on dense films and bulk glasses of oxides and oxynitrides, this method's mean error, and its root-mean-square error in a change, were: density 1% low and 5% (45 cases); Young's modulus 18% low and 21% (29 cases); index 1% high and 3% (34 cases); dielectric constant κ 3% low and 37% (76 cases); Tauc gap 13% low and 23% (31 cases, and 1 with no value). Over amorphous materials of all sorts, they were 1% high and 2% for 50 bond lengths, and 1% high and 13% for 53 coordination numbers. No formation energy or thermal conductivity was compared.", "properties": {"density": {"bar": "met", "least_change_taken_as_resolved": "12%"}, "Young's modulus": {"bar": "missed, with an error in a change of 21% (23% among films), against a bar of 11% and 64% for predicting no change", "least_change_taken_as_resolved": "26%"}, "refractive index": {"bar": "missed, with an error in a change of 4.1% among films, against a bar of 3.5% and 19% for predicting no change", "least_change_taken_as_resolved": "7%"}, "dielectric constant κ": {"bar": "missed, with an error in a change of 37% (45% among films), against a bar of 15% and 90% for predicting no change", "least_change_taken_as_resolved": "57%"}, "Tauc gap": {"bar": "missed, with an error in a change of 23%, against a bar of 9% and 39% for predicting no change", "least_change_taken_as_resolved": "26%"}, "mean bond length": {"bar": "missed, with an error in a change of 2.7% among films, against a bar of 2% and 22% for predicting no change", "least_change_taken_as_resolved": "4%"}, "mean coordination number": {"bar": "missed, with an error in a change of 13% (15% among films), against a bar of 10% and 69% for predicting no change", "least_change_taken_as_resolved": "17%"}}}, "density_g_per_cm3": {"mean": 2.341, "standard_error": 0.025, "cells": 6}, "youngs_modulus_gpa": {"mean": 73.49, "standard_error": 4.026, "cells": 6}, "refractive_index": {"mean": 1.486, "standard_error": 0.006, "cells": 4}, "static_dielectric_constant": {"mean": 4.195, "standard_error": 0.073, "cells": 4}, "tauc_gap_ev": {"mean": 7.245, "standard_error": 0.103, "cells": 4}, "mean_coordination": {"mean": 4.02, "standard_error": 0.013, "cells": 6}, "mean_bond_length_angstrom": {"mean": 1.636, "standard_error": 0.002, "cells": 6}, "formation_energy_ev_per_atom": {"mean": -2.975, "standard_error": 0.007, "cells": 6}, "reuss_lower_bound_on_youngs_modulus_gpa": 65.593, "neighbours": {"Al": {"O": {"number": 4.1, "median_distance_angstrom": 1.742}}, "O": {"Al": {"number": 0.313, "median_distance_angstrom": 1.742}, "Si": {"number": 1.774, "median_distance_angstrom": 1.618}}, "Si": {"O": {"number": 4.006, "median_distance_angstrom": 1.618}}}, "spectrum": {"note": "Near and below the gap it includes the defect states that so fast a quench leaves.", "photon_energy_ev": [6.2, 6.7, 7.2, 7.7, 8.2, 8.7, 9.2, 9.7, 10.2], "epsilon_2": [0.0, 0.004, 0.021, 0.065, 0.147, 0.28, 0.458, 0.688, 0.95]}, "notes_on_the_results": {"remarks": ["HSE06's highest filled and lowest empty levels at Γ, which may be a defect's, lie 6.00, 6.79, 6.18, 6.56 eV apart in the cells. It puts the six levels on each side of the gap 1.15 eV further apart, on average, than r²SCAN does.", "Tauc's line is fitted to the cells' mean r²SCAN spectrum of independent electrons, raised by that much, where α is 30,000 to 200,000 cm⁻¹. α first reaches 10,000 cm⁻¹ at 7.55 eV and 100,000 cm⁻¹ at 9.00 eV.", "The cells' own indices are 1.495, 1.482, 1.495, 1.473, and those cells' mean density is 2.309 g/cm³."]}, "run_times": ["melt and quench on the learned potential PET-MAD-S 1.6 (with VASP's single points, to correct its pressure), 4 runs (97 to 102 atoms): 5,007 to 5,556 s each on 4 vCPUs (AMD EPYC).", "r²SCAN+rVV10 relaxation in VASP, 6 runs (97 to 102 atoms): 191 to 400 s each on 16 vCPUs (AMD EPYC, Intel Xeon).", "r²SCAN response to a field in VASP, 4 runs (97 to 102 atoms): 709 to 927 s each on 16 vCPUs (AMD EPYC, Intel Xeon).", "r²SCAN+rVV10 force constants in VASP, 4 runs (97 to 102 atoms): 413 to 784 s each on 16 vCPUs (AMD EPYC, Intel Xeon).", "r²SCAN+rVV10 elastic constants in VASP, 6 runs (97 to 102 atoms): 454 to 1,148 s each on 16 vCPUs (AMD EPYC, Intel Xeon).", "HSE06 levels in VASP, 4 runs (97 to 102 atoms): 81 to 132 s each on 16 vCPUs (AMD EPYC, Intel Xeon).", "r²SCAN optical spectrum in VASP, 4 runs (97 to 102 atoms): 403 to 768 s each on 16 vCPUs (AMD EPYC, Intel Xeon).", "r²SCAN response to a field in VASP (again, by damped steps, as the Born charges had missed their sum rule) (97 atoms): 1,264 s on 16 vCPUs (AMD EPYC).", "melt and quench on the learned potential PET-MAD-S 1.6, 2 runs (102 atoms): 7,763 to 7,839 s each on 4 vCPUs (AMD EPYC)."]}